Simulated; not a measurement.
{"formula": "Ti3PdN", "space_group": "I4/mcm", "property": "plasma frequency and Fermi velocity", "method": {"name": "r²SCAN", "program": "The DFT code and BoltzTraP2 26.3.1", "known_error": "In our tests on 28 metals, its plasma frequencies missed the measured ones by 13% in the median and were mostly too high, most of all in the magnets Fe and FeSn, at 1.7 and 2.6 times the measured."}, "notes": ["BoltzTraP2 interpolated the bands from 349 irreducible k-points. The sums over the Fermi surface are at 300 K, without spin–orbit coupling. The plasma frequency is Drude's, unscreened. All electrons are taken to have one mean free path λ, which isn't calculated. Correlations that make electrons heavier are left out."], "values": {"plasma_frequency_eV": 2.48, "rms_fermi_velocity_1e5_m_per_s": 2.58, "resistivity_times_mean_free_path_1e-16_ohm_m2": 23.0, "lowest_plasma_frequency_eV": 1.95, "highest_plasma_frequency_eV": 3.29, "resistivity_times_mean_free_path_along_best_axis_1e-16_ohm_m2": 15.9, "resistivity_times_mean_free_path_along_worst_axis_1e-16_ohm_m2": 29.6}, "structure": {"cell": {"a": 5.75, "c": 8.265}, "sites": [["Ti", "4a", 0, 0, 0.25], ["Ti", "8h", 0.2106, 0.7106, 0], ["Pd", "4b", 0, 0.5, 0.25], ["N", "4c", 0, 0, 0]], "relaxed_in": "r²SCAN", "starting_structure": "a calculated one, made by putting other elements into a structure from the Materials Project or the Crystallography Open Database and relaxing it with the learned potential PET-OMat"}, "ground_state": {"method": "r²SCAN", "program": "dft", "energy_above_hull_meV_per_atom": 0, "magnetic_order": "none"}, "notes_on_the_results": {"notes": ["The plasma frequency is 1.95 eV in the ab plane and 3.29 along c, with a root mean square of 2.48. On their own k-mesh, these sums have 0.48 states per eV and atom at the Fermi level.", "The resistivity times λ is 29.6 × 10⁻¹⁶ Ω m² in the ab plane and 15.9 along c, with a harmonic mean of 23.0."]}, "run_times": {"this_property": ["r²SCAN single point with band energies (10 atoms, 7×7×7 k-mesh, bands at 59 k-points): 15 s on 4 vCPUs (AMD EPYC).", "r²SCAN single point with band energies, 4 runs (10 atoms, 7×7×7 k-mesh): from 7 s (bands at 153 k-points) to 15 s (bands at 320 k-points) on 16 vCPUs (AMD EPYC), summing to 42 s.", "BoltzTraP2, band interpolation and Boltzmann transport, 3 runs (10 atoms, 9 bands): from 4 s (59 irreducible k-points) to 5 s (153 irreducible k-points) on 4 vCPUs (AMD EPYC), summing to 13 s.", "Together these used 13 vCPU-minutes."]}}